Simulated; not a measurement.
{"subject": "Diffusion of one Mg adatom on Mo(211)", "series": ["Adatoms on Mo(211), in which the adatom changes", "Mg adatoms on metals' bcc (211) faces, in which the substrate's metal changes"], "substrate": "The cell has Mo₈₄ and one adatom, in 10.89 × 13.34 Å at 90°, and is 23.2 Å high. It was cut from the bcc crystal (a = 3.143 Å in r²SCAN+rVV10), with close-packed rows along x, and its lowest 36 atoms are held. The clean slab was relaxed in each semilocal method, also from one random shake, which found nothing lower by over 0.02 eV. No other reconstruction was tried, whatever the real face does.", "method": {"r²SCAN+rVV10": "Plane-wave PAW in the DFT code, with a cutoff of 450 eV (the middle of a smooth one), 3 × 3 k-points centred on Γ, Gaussian smearing of 0.15 eV extrapolated to zero, and a dipole correction. Sites and saddles were run without spin, unless a test of each found a lower magnetic state. Each site and saddle is converged to 0.03 eV/Å on DFT's own forces, and each saddle's DFT curvature along its path is negative or nearly zero, unless a doubt says otherwise. Forces had an SCF tolerance of 1e-6 eV an atom, which is looser than the default. Each energy had the default, and the program's search for lower electronic states. In a magnetic slab that search keeps the order of the slab's moments.", "PBEsol": "Converged in the same way at its own lattice constant (-0.4%), with a cutoff of 420 eV. Its points began at r²SCAN+rVV10's, and it had no search of its own for other sites or paths.", "RPBE": "Converged in the same way at its own lattice constant (+1.0%), with a cutoff of 420 eV. Its points began at r²SCAN+rVV10's, and it had no search of its own for other sites or paths.", "search": "The learned potential PET-MAD-S v1.6.0, corrected to this case's 13 r²SCAN+rVV10 points, proposed the structures. From 9 unlike places it found 1 site and traced 2 paths between sites, and 4 exchanges with one surface atom, of which DFT followed the lowest if it came within about 0.6 eV of the hops. Every energy here is DFT's, but which sites a saddle joins, and the stability of each point in other directions, rest on that corrected potential. An exchange that DFT didn't follow can still end far below the adatom's lowest site.", "left_out": "The energies have no zero-point or thermal part, and no spin–orbit coupling. The cell is neutral, and the surface has no defects but those named."}, "known_errors": ["Against 87 measured barriers on flat faces, mostly of metals, r²SCAN+rVV10's median error is 26% (0.08 eV), more often too high than too low, which misses our mark of 20%. Between cases that share an adatom or a substrate and differ by over 0.1 eV, it has the right order in 169 of 186 pairs, with a mean error of 47% of the mean difference. The measurements have errors too, and those of different laboratories sometimes differ severalfold. On the 67 that all three have, the median errors are 25% in r²SCAN+rVV10, 26% in PBEsol and 19% in RPBE.", "Against 26 measured adsorption energies of metal atoms, nearly all on metals, r²SCAN+rVV10's median error is 26% (0.53 eV; always guessing the measured median gives 15%), and it binds too strongly in 21. That misses our mark of 10%.", "A harder search from other starts, begun on another potential, was made for 24 random cases of this sort. It changed none of 31 barriers by over 0.03 eV, and 2 more had a value in only one of the searches. Rearranged structures are only met by chance, and it met one over 0.1 eV below the usual search's lowest in 1 of those cases. In one its lowest site was 1.6 eV (20%) higher.", "In 15 random cases on flat metals, two more layers with a finer k-mesh and more vacuum changed barriers by a mean of 0.01 eV (2% of their mean size) and at most 0.03 eV, and adsorption energies by a mean of 0.04 eV (1% or less of their mean size) and at most 0.14 eV. In 1 case the larger cell gave no barrier. In one more the two cells' lowest sites were unlike structures, 2.8 eV apart.", "In 11 random cases on flat metals, a wider cell changed barriers by a mean of 0.01 eV (3% of their mean size) and at most 0.07 eV, and adsorption energies by a mean of 0.04 eV (1% of their mean size) and at most 0.11 eV. In one more the two cells' lowest sites were unlike structures, 1.1 eV apart."], "meanings": "An adsorption energy is from the clean slab and the free atom, and is negative where the atom binds. A barrier for hopping is the highest saddle on the lowest route that was found from the adatom's lowest site to a copy of it, less that site's energy. A structure counts as rearranged, and not as a site, if an atom of the slab has left its place, or if the adatom lies over 2 Å below where it would touch the slab from above (by covalent radii).", "doubts": ["Some of these results are doubtful; see the notes after them."], "energies_eV": {"barrier for hopping, in the easiest direction": {"r²SCAN+rVV10": 0.228, "PBEsol": 0.219, "RPBE": 0.21}, "barrier for hopping, in any other direction": {"r²SCAN+rVV10": 1.195, "PBEsol": 1.154, "RPBE": 1.031}, "adsorption energy": {"r²SCAN+rVV10": -2.68, "PBEsol": -2.569, "RPBE": -2.003}}, "agreement_between_methods": ["The barrier for hopping spans 0.018 eV among these 3 methods, or 8% of their mean size.", "The adsorption energy spans 0.677 eV among these 3 methods, or 28% of their mean size.", "They agree on the sign of each energy that more than one of them gives."], "rates_per_second": {"about": "At 25, 100, 250 and 400 °C, for crossing one copy of that saddle from the site that its barrier counts from, by transition-state theory with no tunnelling or recrossing. Every method takes r²SCAN+rVV10's prefactors, which treat the adatom alone, on a held slab, as a quantum harmonic oscillator. The prefactors haven't been checked against measurements, and an error of 0.1 eV in a barrier changes a rate 49-fold at 25 °C and 5.6-fold at 400 °C.", "hopping, in the easiest direction": {"prefactor": "3.2e12, 3.2e12, 3.2e12, 3.2e12 (from vibrations of 3.1, 5.5 and 6.9 THz at the site, and 5.4 and 6.9 THz across the saddle)", "r²SCAN+rVV10": "4.5e8, 2.7e9, 2.0e10, 6.2e10", "PBEsol": "6.3e8, 3.5e9, 2.5e10, 7.3e10", "RPBE": "9.0e8, 4.6e9, 3.0e10, 8.5e10", "fastest_over_slowest": "2, 1.8, 1.5, 1.4"}, "hopping, in any other direction": {"prefactor": "9.0e12, 8.9e12, 8.7e12, 8.7e12 (from vibrations of 3.1, 5.5 and 6.9 THz at the site, and 2.3 and 6.1 THz across the saddle)", "r²SCAN+rVV10": "5.7e-8, 6.4e-4, 2.7e1, 9.8e3", "PBEsol": "2.8e-7, 2.3e-3, 6.7e1, 2.0e4", "RPBE": "3.4e-5, 1.1e-1, 1.0e3, 1.7e5", "fastest_over_slowest": "5.9e2, 1.6e2, 38, 17"}}, "routes_in_r²SCAN+rVV10": {"barrier for hopping, in the easiest direction": "The route runs along the close-packed rows. On the corrected potential the route has 1 move, of 2.7 Å, and advances by (-2.7, 0.0) Å.", "barrier for hopping, in any other direction": "The route runs across the close-packed rows. On the corrected potential the route has 1 move, of 4.5 Å, and advances by (0.0, -4.5) Å."}, "sites_and_saddles_in_r²SCAN+rVV10": {"lowest site": {"nearest_neighbours_A": "1 Mo at 2.81, 2 Mo at 2.89, 2 Mo at 3.20, 1 Mo at 3.21", "height_over_the_clean_slab's_outermost_atom_A": 1.55, "most_displaced_atom_of_the_slab": "Mo, by 0.05 Å", "adatom's_Bader_charge_e": 1.17, "adatom's_Hirshfeld_moment_muB": 0.02, "cell's_moment_muB": 0.54, "change_in_the_work_function_eV": -0.11, "atoms_around_the_adatom_A": "Mg 0.00 0.00 0.00; Mo 0.87 0.00 -2.67; Mo -0.92 2.27 -1.54; Mo -0.92 -2.27 -1.54; Mo 1.75 2.20 -1.52; Mo 1.75 -2.20 -1.52; Mo -1.87 0.00 -2.60"}, "saddle of the hop in the easiest direction": {"energy_over_the_lowest_site_eV": 0.228, "nearest_neighbours_A": "1 Mo at 2.83, 2 Mo at 2.84", "height_over_the_clean_slab's_outermost_atom_A": 1.63, "most_displaced_atom_of_the_slab": "Mo, by 0.07 Å", "adatom's_Bader_charge_e": 1.13, "adatom's_Hirshfeld_moment_muB": 0.04, "cell's_moment_muB": 0.59, "change_in_the_work_function_eV": -0.13, "adatom's_rough_share_of_the_motion_along_the_path": 0.98, "atoms_around_the_adatom_A": "Mg 0.00 0.00 0.00; Mo -0.56 0.00 -2.78; Mo 0.39 -2.28 -1.64; Mo 0.39 2.28 -1.64; Mo 2.16 0.00 -2.69; Mo -2.27 2.21 -1.60; Mo -2.27 -2.21 -1.60; Mo 3.07 -2.22 -1.61; Mo 3.07 2.22 -1.61"}, "saddle of the hop in another direction": {"energy_over_the_lowest_site_eV": 1.195, "nearest_neighbours_A": "1 Mo at 2.83, 1 Mo at 2.91", "height_over_the_clean_slab's_outermost_atom_A": 2.52, "most_displaced_atom_of_the_slab": "Mo, by 0.04 Å", "adatom's_Bader_charge_e": 0.69, "adatom's_Hirshfeld_moment_muB": 0.01, "change_in_the_work_function_eV": -0.39, "adatom's_rough_share_of_the_motion_along_the_path": 0.99, "atoms_around_the_adatom_A": "Mg 0.00 0.00 0.00; Mo -1.28 0.00 -2.52; Mo 1.47 0.00 -2.51; Mo 0.50 2.22 -3.61; Mo 0.50 -2.22 -3.61; Mo -3.99 0.00 -2.50"}}, "clean_surface": {"work_function_eV": {"r²SCAN+rVV10": 4.17, "PBEsol": 4.17, "RPBE": 3.91}, "top_layer's_d_band_centre_from_the_Fermi_level_eV": {"r²SCAN+rVV10": {"Mo": -0.21}}, "largest_Hirshfeld_moment_of_an_atom_muB": {"r²SCAN+rVV10": 0.22, "PBEsol": 0.0, "RPBE": 0.0}}, "free_atom": {"moment_muB": {"r²SCAN+rVV10": 0.0, "PBEsol": 0.0, "RPBE": 0.0}}, "notes_on_the_results": {"doubts": ["For the saddle of the hop in the easiest direction, the program warned in r²SCAN+rVV10 that it couldn't confirm the electronic state as the lowest.", "The clean slab is magnetic in r²SCAN+rVV10 (up to 0.22 μB on an atom), but not in PBEsol and RPBE. That magnetism may be an error of the functional, which its values then carry."]}, "run_times": ["r²SCAN+rVV10 relaxation of a bulk metal in the DFT code (1 atoms): 9 s on 8 vCPUs (AMD EPYC).", "r²SCAN+rVV10 relaxation of a clean slab (84 atoms): 2,131 s on 16 vCPUs (AMD EPYC).", "search for sites and paths on the learned potential PET-MAD-S v1.6.0 (85 atoms): 249 s on 8 vCPUs (AMD EPYC).", "r²SCAN+rVV10 single points that steer the search in the DFT code, 3 runs (85 atoms): 14 to 23 s each on one H100.", "search for sites and paths on the learned potential PET-MAD-S v1.6.0, corrected to the DFT points so far, 3 runs (85 atoms): 190 to 616 s each on 8 vCPUs (AMD EPYC, Intel Xeon).", "r²SCAN+rVV10 points that settle a minimum, and its search for lower states, in the DFT code (85 atoms): 212 s on one H100.", "r²SCAN+rVV10 points that settle a saddle, and its search for lower states, in the DFT code, 2 runs (85 atoms): 162 to 230 s each on one H100.", "r²SCAN+rVV10 single point of a clean slab, with the search for lower states, in the DFT code (84 atoms): 2,612 s on 16 vCPUs (AMD EPYC).", "r²SCAN+rVV10 states of a free atom in the DFT code (1 atoms): 36 s on 8 vCPUs (AMD EPYC).", "r²SCAN+rVV10 single points for the adatom's vibrations in the DFT code, 3 runs (85 atoms): 61 to 68 s each on one H100.", "PBEsol relaxation of a bulk metal in the DFT code (1 atoms): 7 s on 8 vCPUs (AMD EPYC).", "PBEsol relaxation of a clean slab, 2 runs (84 atoms): 53 to 301 s each on 16 vCPUs (AMD EPYC).", "PBEsol single point of a clean slab, with the search for lower states, in the DFT code (84 atoms): 290 s on 16 vCPUs (AMD EPYC).", "PBEsol states of a free atom in the DFT code (1 atoms): 6 s on 8 vCPUs (AMD EPYC).", "PBEsol points that settle a minimum, and its search for lower states, in the DFT code (85 atoms): 64 s on one H100.", "PBEsol points that settle a saddle, and its search for lower states, in the DFT code, 2 runs (85 atoms): 35 to 42 s each on one H100.", "RPBE relaxation of a bulk metal in the DFT code (1 atoms): 7 s on 8 vCPUs (AMD EPYC).", "RPBE relaxation of a clean slab, 2 runs (84 atoms): 43 to 375 s each on 16 vCPUs (AMD EPYC).", "RPBE single point of a clean slab, with the search for lower states, in the DFT code (84 atoms): 322 s on 16 vCPUs (AMD EPYC).", "RPBE states of a free atom in the DFT code (1 atoms): 7 s on 8 vCPUs (AMD EPYC).", "RPBE points that settle a minimum, and its search for lower states, in the DFT code (85 atoms): 35 s on one H100.", "RPBE points that settle a saddle, and its search for lower states, in the DFT code, 2 runs (85 atoms): 41 to 50 s each on one H100."]}